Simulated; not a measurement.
{"formula": "Ni3Si", "space_group": "Pmmn", "property": "orbital make-up of the electronic states", "method": {"name": "r²SCAN, with Löwdin's projections of the states", "program": "our DFT code", "known_error": "In our tests on 61 crystals, our DFT code and VASP agreed within 0.05 eV on a centre and 1 point on a share nine times in ten, but another choice of orbitals often changes a share by 10 to 60% of itself, and typically moves a centre by 0.1 eV, or by 0.3 for an early metal's d and 0.7 for a metal's p."}, "notes": ["Our DFT code projects the states on free atoms' orbitals, made orthogonal by Löwdin's method, and our own script averages over energy, so counts and shares are approximate.", "A shell's centre is the mean energy of the middle 80% of its filled states, over all its element's atoms, and its marks are the means around their 10% and 90% points. Its count includes its share of the bonds, so a formally empty shell has one too.", "Energies are from the Fermi level, and states are counted down to −12 eV, or −17 for Si 3p. A shell may have gaps between its marks, so its centre is a mean and needn't be a level. Weight in a distant band can pull a mark far out, and the centre too.", "Densities of states are of both spins, and are converged to about 5%, except beside narrow peaks and in dips. Those at the Fermi level are averaged over about 0.1 eV, so beside a steep edge they take in its tail.", "The rest of the states lies in shells that aren't named, such as most elements' outer s, or in no orbital, as between the atoms. Most metals' empty p shells aren't projected on, so their neighbours' counts and shares take in part of that weight."], "values": {"filled_shells": {"Ni 3d": {"electrons_per_atom": 8.9, "centre_eV": -2.16, "lower_mark_eV": -4.3, "upper_mark_eV": -0.6}, "Si 3p": {"electrons_per_atom": 3.1, "centre_eV": -5.03, "lower_mark_eV": -7.3, "upper_mark_eV": -2.0}}, "states_at_the_fermi_level_per_eV_per_atom": 0.52, "mean_states_per_eV_per_atom_in_ranges_from_the_fermi_level": {"−1.5 to 0 eV": 1.7, "−0.3 to 0 eV": 0.68, "0 to 0.3 eV": 0.49, "0 to 1.5 eV": 0.42}, "shares_at_the_fermi_level_percent": {"Ni 3d": 80, "Si 3p": 11, "the rest": 9}, "states_at_the_fermi_level_per_eV_per_atom_of_its_element": {"Ni 3d": 0.55, "Si 3p": 0.22}}, "structure": {"origin_choice": 2, "cell": {"a": 3.969, "b": 4.981, "c": 4.216}, "sites": [["Ni", "2a", 0.25, 0.25, 0.1731], ["Ni", "4e", 0.25, 0.5009, 0.6792], ["Si", "2b", 0.25, 0.75, 0.1863]], "relaxed_in": "r²SCAN", "starting_structure": "a calculated one from the Alexandria database"}, "ground_state": {"method": "r²SCAN", "program": "our DFT code", "energy_above_hull_meV_per_atom": 34, "magnetic_order": "none"}, "notes_on_the_results": {"notes": ["Within 1.5 eV of the Fermi level the density of states, per eV and atom and averaged over about 0.1 eV, is highest (2.70) at −1.05 eV. It stays above half of that from −2.63 to −0.28 eV, which reaches beyond those 1.5 eV. Within 1.5 eV of the Fermi level it is lowest (0.33) at the upper end of that range.", "The remaining notes are on the crystal's structure and ground state.", "The crystal lies 34 meV per atom above another structure of this formula, one from the Materials Project in space group Pm-3m."]}, "run_times": {"this_property": ["Our DFT code, r²SCAN single point with density of states (8 atoms, 567 k-points, 3,536-point k-mesh for the density of states): 17 s on 16 vCPUs (AMD EPYC)."]}}